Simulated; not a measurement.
{"series": "A molecule breaks one of a surface atom's bonds (the etchant: F₂; the proton's relay: none; the surface: Si₀.₅Ge₀.₅(100)-(2×1), with one F on each dimer atom; the site: 5; the atom's end groups: F; the atom's bonds to the solid: 3; the kind of bond: one to the solid)", "what_changes": "the bond", "about": "These values are gathered from the members' own records, and the series may have further members that aren't given here. A pair of members is compared in the methods that have both. The methods disagree on it if two put it in opposite orders, each by more than any stated margin, and it's otherwise too close to tell if one is within that margin. Signs are counted likewise. A percentage is null where the mean size is within the margin. Agreement between methods doesn't show that they're right.", "quantities": [{"quantity": "the reaction energy, in eV", "methods_and_checks": ["Plane-wave PAW DFT on slabs in VASP 6.6.1, with no zero-point terms. A learned potential proposed the structures, r²SCAN+rVV10 converged them, and any other method is a single point on those. Where 17 saddles from the same search were set against experiments, mostly for small molecules on silicon and metals, r²SCAN+rVV10's energy from the gas was off by 0.38 eV on average (70% of their mean size), and too low in 16. Against seven measured activation energies of eliminations from silanes, halodisilanes and germanes in the gas, r²SCAN+rVV10 with zero-point terms was off by 0.18 eV on average (8%), and missed our mark on the changes between like reactions (0.28 eV off, or about 100% of their mean size). On those molecules ωB97M-V (7%) and CCSD(T) (5%) met our marks. The highest step of one atom's removal didn't predict the measured activation energies of eight whole etches of Si and SiO₂, and missed our mark. Three of those, all by halogens or their atoms, had a stage for which no path to a stable product was found, and the other five were off by 0.8 eV on average (about 80%). These checks, and any counts of repeated searches, are from calculations in our DFT code, another code. The quickest 26 of 28 steps that were searched afresh in both codes had the same sort of outcome, though in one a search found only a part of the path. Their r²SCAN+rVV10 barriers and other energies differed by a mean 0.018 eV (under 2%), and by at most 0.05 eV but for two reaction energies (0.13 and 0.28 eV), whose searches probably found different products. The other 2 weren't compared. RPBE has no dispersion term, so can put a state that dispersion binds, as it does a large adsorbed molecule, far too high. The methods' agreement is therefore also counted without it."], "members": [{"member": "to *Ge (a back bond)", "note": "Its own record lists a doubt. A search for the etchant's first reaction there has a record of its own.", "r²SCAN+rVV10": -5.71, "HSE06-D3(BJ)": -5.37, "rev-vdW-DF2": -5.37, "RPBE": -4.72}, {"member": "to *Si (a back bond)", "note": "Its own record lists a doubt. A search for the etchant's first reaction there has a record of its own.", "r²SCAN+rVV10": -6.46, "HSE06-D3(BJ)": -6.12, "rev-vdW-DF2": -6.11, "RPBE": -5.5}, {"member": "to *SiF (a dimer bond)", "note": "Its own record lists a doubt. A search for the etchant's first reaction there has a record of its own.", "r²SCAN+rVV10": -7.74, "HSE06-D3(BJ)": -7.45, "rev-vdW-DF2": -7.26, "RPBE": -6.58}], "agreement": {"margin": 0.03, "all methods but RPBE": {"on_each_member's_sign": {"agree": 3, "disagree": 0}, "on_each_pair's_order": {"agree": 3, "disagree": 0}}, "all methods": {"on_each_member's_sign": {"agree": 3, "disagree": 0}, "on_each_pair's_order": {"agree": 3, "disagree": 0}}, "HSE06-D3(BJ) against r²SCAN+rVV10": {"on_each_member's_sign": {"agree": 3, "disagree": 0}, "on_each_pair's_order": {"agree": 3, "disagree": 0}, "mean_difference": 0.323, "mean_absolute_difference_as_percent_of_the_mean_size": 4.9, "mean_absolute_difference_in_changes_between_members_as_percent_of_their_mean_size": 2.5}, "rev-vdW-DF2 against r²SCAN+rVV10": {"on_each_member's_sign": {"agree": 3, "disagree": 0}, "on_each_pair's_order": {"agree": 3, "disagree": 0}, "mean_difference": 0.39, "mean_absolute_difference_as_percent_of_the_mean_size": 5.9, "mean_absolute_difference_in_changes_between_members_as_percent_of_their_mean_size": 6.9}, "RPBE against r²SCAN+rVV10": {"on_each_member's_sign": {"agree": 3, "disagree": 0}, "on_each_pair's_order": {"agree": 3, "disagree": 0}, "mean_difference": 1.04, "mean_absolute_difference_as_percent_of_the_mean_size": 15.6, "mean_absolute_difference_in_changes_between_members_as_percent_of_their_mean_size": 9.9}}}]}